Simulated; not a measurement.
{"formula": "Nb6NiC4", "space_group": "Cmcm", "property": "orbital make-up of the electronic states", "method": {"name": "r²SCAN, with Löwdin's projections of the states", "program": "our DFT code", "known_error": "In our tests on 61 crystals, our DFT code and VASP agreed within 0.05 eV on a centre and 1 point on a share nine times in ten, but another choice of orbitals often changes a share by 10 to 60% of itself, and typically moves a centre by 0.1 eV, or by 0.3 for an early metal's d and 0.7 for a metal's p."}, "notes": ["Our DFT code projects the states on free atoms' orbitals, made orthogonal by Löwdin's method, and our own script averages over energy, so counts and shares are approximate.", "A shell's centre is the mean energy of the middle 80% of its filled states, over all its element's atoms, and its marks are the means around their 10% and 90% points. Its count includes its share of the bonds, so a formally empty shell has one too.", "Energies are from the Fermi level, and states are counted down to −12 eV, or −17 for Nb 4d and C 2p. A shell may have gaps between its marks, so its centre is a mean and needn't be a level. Weight in a distant band can pull a mark far out, and the centre too.", "Densities of states are of both spins, and are converged to about 5%, except beside narrow peaks and in dips. Those at the Fermi level are averaged over about 0.1 eV, so beside a steep edge they take in its tail.", "The rest of the states lies in shells that aren't named, such as most elements' outer s, or in no orbital, as between the atoms. Most metals' empty p shells aren't projected on, so their neighbours' counts and shares take in part of that weight."], "values": {"filled_shells": {"Nb 4d": {"electrons_per_atom": 4.0, "centre_eV": -3.51, "lower_mark_eV": null, "upper_mark_eV": -0.7}, "Ni 3d": {"electrons_per_atom": 8.7, "centre_eV": -2.41, "lower_mark_eV": -3.4, "upper_mark_eV": -0.9}, "C 2p": {"electrons_per_atom": 3.2, "centre_eV": -4.47, "lower_mark_eV": -6.1, "upper_mark_eV": -2.4}}, "states_at_the_fermi_level_per_eV_per_atom": 0.47, "mean_states_per_eV_per_atom_in_ranges_from_the_fermi_level": {"−1.5 to 0 eV": 0.45, "−0.3 to 0 eV": 0.53, "0 to 0.3 eV": 0.34, "0 to 1.5 eV": 0.5}, "shares_at_the_fermi_level_percent": {"Nb 4d": 66, "Ni 3d": 19, "C 2p": 7, "the rest": 7}, "states_at_the_fermi_level_per_eV_per_atom_of_its_element": {"Nb 4d": 0.57, "Ni 3d": 1.0, "C 2p": 0.092}}, "structure": {"cell": {"a": 3.193, "b": 10.614, "c": 16.441}, "sites": [["Nb", "4a", 0, 0, 0], ["Nb", "4c", 0, 0.1566, 0.25], ["Nb", "8f", 0, 0.2781, 0.5791], ["Nb", "8f", 0, 0.4588, 0.1542], ["Ni", "4c", 0, 0.8342, 0.25], ["C", "8f", 0, 0.0893, 0.1247], ["C", "8f", 0, 0.3621, 0.0407]], "relaxed_in": "r²SCAN", "starting_structure": "a calculated one from the Alexandria database"}, "ground_state": {"method": "r²SCAN", "program": "our DFT code", "energy_above_hull_meV_per_atom": 16, "magnetic_order": "none"}, "notes_on_the_results": {"notes": ["Part of Nb 4d lies far down, among the s bands, which pull its lower mark down to −8.2 eV, so that isn't given as a value.", "Within 1.5 eV of the Fermi level the density of states, per eV and atom and averaged over about 0.1 eV, is highest (0.67) at +0.95 eV. Within 1.5 eV of the Fermi level it is lowest (0.32) at +0.15 eV."]}, "run_times": {"this_property": ["Our DFT code, r²SCAN single point with density of states (22 atoms, 432 k-points, 1,764-point k-mesh for the density of states): 2.7 min on 16 vCPUs (Intel Xeon)."]}}